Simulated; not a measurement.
{"formula": "CaGeO3", "space_group": "Pnma", "property": "point defect", "of": {"defect": "Li on Ca's site"}, "method": {"name": "DD-RSH-CAM supercell at one k-point, with the atoms held where r²SCAN left them after a search in PBEsol, and corrected for its size", "program": "VASP 6.6.1, with our DFT code for the band gap and the permittivities, and pydefect 0.10.1 for the correction", "known_error": "Four deep acceptors' levels were 0.4 to 1.2 eV deeper than measured."}, "notes": ["Charges from +3 to −1 were calculated, in a supercell of 80 atoms whose images lie 10.5 Å apart. There, at one mean-value k-point, away from Γ, VASP relaxed 15 defect structures with PBEsol, and then, with r²SCAN, the best at each charge that the defect held. A relaxation stops, often at its first step in the second functional, once it is predicted to gain under 4 meV more in the first or 8 meV in the second, and that gain is counted. One that runs out of steps may have up to 50 meV left. The size correction (after Kumagai and Oba) uses a static permittivity of 17.1 to 19.0 by axis.", "This Li has no valence electron left to give once the defect's charge is −1, so at +1 the further holes are on the host's atoms. Only the nearest neighbours are listed, so longer bonds may be left out.", "In our tests on nine oxides of Zn, Cd or main-group metals, DD-RSH-CAM's gap was always wider than the measured one, by 0.7 eV on average. So this gap may be too wide, and levels may lie nearer one edge or both than is given.", "The remaining notes are on the crystal's structure and ground state.", "A real form can lie above another if it is made at high pressure or temperature. DFT can also misrank two forms, as r²SCAN puts rutile above anatase, and hcp Co above bcc.", "The gap in r²SCAN is typically 20 to 30% too narrow, by our tests."], "caution": "Some of these results are doubtful; see the notes after them.", "values": {"host_band_gap_eV": 5.18, "stable_charges": [1, -1], "further_charges_may_be_stable": true, "transition_levels": [{"charges": "+1/-1", "above_valence_band_eV": 1.69, "below_conduction_band_eV": 3.49}]}, "structure": {"cell": {"a": 5.285, "b": 7.449, "c": 5.261}, "sites": [["Ca", "4c", 0.035, 0.25, 0.493], ["Ge", "4a", 0, 0, 0], ["O", "4c", 0.4882, 0.25, 0.5676], ["O", "8d", 0.2145, 0.5351, 0.7136]], "relaxed_in": "r²SCAN", "starting_structure": "a calculated one from the Materials Project"}, "ground_state": {"method": "r²SCAN", "program": "our DFT code", "energy_above_hull_meV_per_atom": 65, "magnetic_order": "none"}, "notes_on_the_results": {"notes": ["VASP then ran DD-RSH-CAM on three of the defect's structures and on the perfect cell, with the atoms held. Those are the states that were stable in r²SCAN or might become so, and the hybrid hasn't tested any other charge. The valence-band top is the perfect cell's highest level, moved by r²SCAN's step from its k-point to the true top, and the gap of 5.2 eV is DD-RSH-CAM's by our DFT code. DD-RSH-CAM's share of exact exchange falls from 100% at short range to 24% at long range, which is the inverse of the crystal's electronic permittivity, and is half way between at 0.3 Å.", "As the Fermi level rises through the gap, the defect's charge goes from +1 to −1. (+1/−1) lies 1.69 eV above the valence-band top and 3.49 eV below the conduction-band bottom. It takes more than one electron at once, but there the charge 0 lies 0.04 eV higher, so near that a negative U isn't shown.", "Counting from the valence-band top, the study from r²SCAN's energies, in HSE06's gap of 3.9 eV, has (+1/0) unsettled at 0.23 eV; (0/−1) at 0.91 eV. That puts (0/−1) 2.98 eV below HSE06's conduction-band bottom. That study's energy at a charge of 0 isn't plain r²SCAN's, whose self-interaction tends to spread a carrier. The trapped hole's energy is taken from its orbital, as calculated in the same structure without that carrier.", "At a charge of −1, it has 4 O at 2.09 to 2.77 Å, where Ca had 8 O at 2.32 to 2.60 Å (of which 4 O are now 2.77 to 2.93 Å away), and lies 0.4 Å off the site. At a charge of +1, it has 6 O at 2.02 to 2.73 Å, where Ca had 8 O at 2.32 to 2.60 Å (of which 2 O are now 2.86 Å away), and lies 0.4 Å off the site, and one O atom has moved 1.2 Å off its site, and two O have formed a bond of 1.52 Å.", "At a charge of +1, DD-RSH-CAM leaves a force of 1.5 eV/Å, net of any in the perfect cell, on an atom, so that state might gain up to some tenths of an eV by relaxing. With self-interaction taken out, the study in r²SCAN traps a hole 0.91 eV from the valence-band top, at a charge of 0. Methods can differ by half an eV or more on such a carrier, even on one structure.", "The remaining notes are on the crystal's structure and ground state.", "The crystal lies 65 meV per atom above another structure of this formula, one from the Materials Project in space group I4_1/a."]}, "run_times": {"this_property": ["Our DFT code, r²SCAN DFPT permittivity and Born charges with their ground state (20 atoms, 72 k-points, further k-points of its own for the field's response): 26 s on 16 vCPUs (AMD EPYC).", "Our DFT code, RPA@r²SCAN dielectric matrix at one q-point with its ground state (20 atoms, 4 k-points, 864 empty bands, 150 eV screening cutoff): 18 s on 16 vCPUs (AMD EPYC).", "Our DFT code, DD-RSH-CAM single point (20 atoms, 54 k-points): 56 s on 16 vCPUs (AMD EPYC).", "Our DFT code, r²SCAN single point (20 atoms, 54 k-points): 9 s on 4 vCPUs (AMD EPYC).", "Our DFT code, HSE06 single point (20 atoms, 54 k-points): 46 s on 16 vCPUs (AMD EPYC).", "Our DFT code, r²SCAN single point with band energies (20 atoms, 96 k-points, bands at 4 k-points): 15 s on 4 vCPUs (AMD EPYC).", "Our DFT code, r²SCAN DFPT Γ-point phonons, permittivity and Born charges with their ground state (20 atoms, 72 k-points, further k-points of its own for the field's response): 61 s on 16 vCPUs (AMD EPYC).", "pydefect, finite-size charge corrections, 28 runs: 2 to 3 s each on 4 vCPUs, summing to 59 s.", "Its runs, timed or not, include those on the perfect crystal, and the semilocal search for the defect's structures."]}}